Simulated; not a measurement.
{"formula": "K3Ca2VF9", "space_group": "P-3m1", "property": "Bader charges", "method": {"name": "r²SCAN+U (U = 1 eV on V), with Bader's analysis of the density", "program": "our DFT code", "known_error": "In our tests on over 100 crystals, our DFT code's and VASP's mean charges of an element differed by 0.01 e in the median, and by about 0.3 e at most, in perchlorates, where our DFT code's match a calculation with all the electrons."}, "notes": ["A Bader charge is not an oxidation state: in a salt it's usually smaller, and in an alloy it also counts how the atoms share the space.", "Our own script averages the atoms' charges, and gives any maximum of the density on a bond between two like atoms of a non-metal or metalloid to those atoms.", "The remaining notes are on the crystal's structure and ground state.", "In our tests on five chlorides and bromides, the gap in r²SCAN with a U was up to 1.5 eV too narrow. We have tested no fluoride, whose gap may be several eV too narrow.", "r²SCAN+U can choose the wrong magnetic order, or give one to a crystal that really has none."], "caution": "The crystal's structure or ground state is in some doubt; see the notes after the results.", "values": {"mean_charges_e": {"K": 0.91, "Ca": 1.65, "V": 1.61, "F": -0.85}, "mean_basin_volumes_Å3": {"K": 20.6, "Ca": 11.0, "V": 10.1, "F": 16.4}}, "structure": {"cell": {"a": 6.101, "c": 7.487}, "sites": [["K", "1a", 0, 0, 0], ["K", "2d", "1/3", "2/3", 0.3389], ["Ca", "2d", "1/3", "2/3", 0.8253], ["V", "1b", 0, 0, 0.5], ["F", "3e", 0.5, 0, 0], ["F", "6i", 0.1612, 0.8388, 0.6576]], "relaxed_in": "r²SCAN+U (U = 1 eV on V)", "starting_structure": "a calculated one from the Alexandria database"}, "ground_state": {"method": "r²SCAN+U", "program": "our DFT code", "energy_above_hull_meV_per_atom": 23, "magnetic_order": "ferromagnetic", "kind_of_order_is_decided_in_this_method": false}, "notes_on_the_results": {"notes": ["The remaining notes are on the crystal's structure and ground state.", "The magnetic order is undecided, since the lowest states are too close to rank with confidence.", "The gap depends on the order: in r²SCAN+U and on the same k-points, another state, with opposed spins and no net moment, has a gap that is 0.05 eV wider."]}, "run_times": {"this_property": ["Our DFT code, r²SCAN+U single point with Bader charges (15 atoms, 144 k-points, spin-polarised): 41 s on 4 vCPUs (Intel Xeon)."]}}